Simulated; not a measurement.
{"formula": "YCo3B2", "space_group": "P6/mmm", "property": "relaxed structure and ground state", "method": {"name": "PBE", "program": "dft", "in_general": "The crystal is relaxed with density functional theory in a plane-wave PAW code, using PBE, a GGA functional, with spin. DFT starts from a learned potential's guess (PET-MAD or PET-OMat) where that lies near the starting structure, and from the starting structure too where the guess goes far. A few collinear magnetic orders are tried wherever a moment survives, and the relaxation keeps the starting symmetry unless such an order lowers it. All this is at 0 K, for perfectly ordered crystals, without zero-point energy, spin–orbit coupling, a Hubbard U or long-range dispersion forces."}, "values": {"volume_Å3_per_atom": 10.88, "density_g_per_cm3": 7.31, "formation_energy_eV_per_atom": -0.493, "band_gap_eV": 0.0, "magnetic_order": "none"}, "structure": {"cell": {"a": 5.006, "c": 3.009}, "sites": [["Y", "1a", 0, 0, 0], ["Co", "3g", 0.5, 0, 0.5], ["B", "2c", "1/3", "2/3", 0]], "relaxed_in": "PBE", "starting_structure": "a measured one from the Crystallography Open Database", "before_relaxation": {"space_group": "P6/mmm", "cell": {"a": 5.051, "c": 3.035}, "sites": [["Y", "1a", 0, 0, 0], ["Co", "3g", 0.5, 0, 0.5], ["B", "2c", "1/3", "2/3", 0]]}}, "measured": ["Measured at an unlisted temperature: a = 5.051 Å and c = 3.035 Å (Ido et al., Journal of Applied Physics, 1994; COD 1510628). The relaxed volume is 2.6% smaller."], "notes_on_the_results": {"notes": ["Relaxed YCo₃B₂: space group P6/mmm, 6 atoms in the primitive cell, 10.88 Å³ per atom, 7.31 g/cm³", "Neighbours: Y has 6 B at 2.89 Å, 12 Co at 2.92 Å and 2 Y at 3.01 Å. Co has 4 B at 2.09 Å, 4 Co at 2.50 Å and 4 Y at 2.92 Å. B has 6 Co at 2.09 Å and 3 Y at 2.89 Å [BCo₆Y₃ tricapped trigonal prism].", "Formation energy: −0.493 eV per atom, from hcp Y (space group P6_3/mmc), ferromagnetic hcp Co (space group P6_3/mmc) and α-rhombohedral B (space group R-3m).", "Magnetism: no moments. No lower state came from starting with parallel or opposed spins.", "Band gap (PBE): none, so it is a metal. The density of states at the Fermi level, averaged over about 0.1 eV, is 0.52 per eV per atom."]}, "run_times": {"this_calculation": ["PBE single point, 12 runs: from 4 s (6 atoms, 588 k-points, spin-polarised, light settings) to 35 s (12 atoms, 288 k-points, spin-polarised, light settings) on 4 vCPUs, summing to 2.2 min.", "PBE relaxation, 2 runs (6 atoms): 6 s (768 k-points, 5 steps) and 8 s (1,600 k-points, 4 steps) on 4 vCPUs (AMD EPYC).", "PBE single point with band energies (6 atoms, 832 k-points, bands at 272 k-points): 6 s on 4 vCPUs (AMD EPYC).", "Together these used 10 vCPU-minutes."]}}